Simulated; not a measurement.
{"material": "amorphous B₂Ba₂O₅ on GaN", "family": "amorphous insulators on GaN and silicon carbide", "design": {"channel": "GaN", "host": "Ba", "guest": "B", "share": 0.5, "nitrogen": 0}, "what": "one cell of amorphous B₂Ba₂O₅", "formula": "Ba24B24O60", "method": "Quenched from the melt with the learned potential PET-MAD, which also gave the vibrations, and relaxed with its cell in r²SCAN (our DFT code). The gap with vibrations is from one snapshot, so its difference from the gap at rest is noisy. A gap is at Γ. It passes over one filled level for every 20 anions, and up to as many empty ones that are spread over fewer than ten atoms. The optical permittivity is from r²SCAN in VASP.", "check_against_measurements": {"summary": "Barriers for holes were compared with 18 photoemission values from three groups, mostly of simple oxides on GaN. A change of insulator within one group's values was 0.63 eV off, against 1.03 eV for predicting no change, but among the metal oxides alone it was hardly better than predicting no change. Barriers for electrons failed the same check (1.6 eV off, no better than no change), and oxynitrides, the interface's own dipole and the other properties are unchecked.", "properties": {"barrier for holes": {"bar": "missed, with an error in a change of 0.63 eV, where 0.5 was allowed and predicting no change gives 1.03", "least_change_taken_as_resolved": "0.65 eV"}}, "failed": {"barrier for electrons": "an error in a change of 1.63 eV, against a bar of 0.50 and 1.60 for predicting no change"}}, "known_limit": "Against 12 measured cases on GaN and SiC, ten of this method's conduction edges were within about 0.8 eV, as often high as low. MgO's was about 3 eV too low, and that of an oxide of Al and Ti 1.5 eV too high. So a change in the barrier for electrons between insulators was no better than predicting none.", "caveats": ["By our own rule, a cell is partly crystallised if its cations' strongest Bragg peak is over half a perfect crystal's. Glassy ones have 0.15 to 0.4 of it, and some lie between.", "The hybrid's gaps of these glasses can miss those of real films by about 2 eV either way. Silica's is 9.9 eV against a measured 8.9 (Afanas'ev and Stesmans, 2000), and MgO's barriers on GaN are 2.3 eV for holes and 0.1 for electrons, against a measured 1.2 and 2.8 (Supardan and colleagues, 2019)."], "quench_ps": 13.8, "partly_crystallised": false, "density_g_cm3": 4.01, "optical_permittivity_zz": 2.686, "gap_ev": {"r2scan": 3.838, "hse06": 4.777, "dielectric_dependent_pbe0": 6.561, "dielectric_dependent_pbe0_with_vibrations": 6.388}, "cations": {"B": {"anions_around": 2.875, "median_bond_angstrom": 1.367}, "Ba": {"anions_around": 7.167, "median_bond_angstrom": 2.766}}, "largest_force_left_ev_angstrom": 0.016, "structure_from_learned_potential": {"lattice_angstrom": [[12.585, 0.0, 0.0], [0.0, 12.585, 0.0], [0.0, 0.0, 12.585]], "sites_fractional": [["O", 0.076, 0.6923, 0.6612], ["O", 0.5904, 0.9797, 0.3939], ["O", 0.1621, 0.8133, 0.5418], ["Ba", 0.5053, 0.7667, 0.1139], ["O", 0.2975, 0.113, 0.2279], ["O", 0.2169, 0.083, 0.5043], ["Ba", 0.6991, 0.4936, 0.9284], ["Ba", 0.2606, 0.0181, 0.0273], ["B", 0.3864, 0.4244, 0.5057], ["O", 0.4804, 0.1863, 0.7658], ["B", 0.1631, 0.0994, 0.7775], ["O", 0.4024, 0.7418, 0.3387], ["O", 0.0587, 0.4405, 0.8089], ["Ba", 0.1764, 0.6496, 0.8588], ["Ba", 0.9194, 0.5832, 0.7264], ["O", 0.401, 0.3148, 0.5057], ["B", 0.8381, 0.0956, 0.5587], ["Ba", 0.1234, 0.5947, 0.4348], ["O", 0.6468, 0.3449, 0.2703], ["O", 0.9628, 0.723, 0.8827], ["B", 0.5111, 0.0311, 0.1532], ["B", 0.146, 0.1265, 0.5736], ["B", 0.3158, 0.2092, 0.1796], ["Ba", 0.8408, 0.7608, 0.258], ["O", 0.8323, 0.3119, 0.2416], ["O", 0.8204, 0.0042, 0.5043], ["B", 0.1671, 0.7438, 0.6269], ["O", 0.694, 0.4077, 0.4427], ["O", 0.7652, 0.5711, 0.2515], ["O", 0.9091, 0.9762, 0.2364], ["B", 0.7303, 0.271, 0.8425], ["O", 0.5784, 0.8461, 0.9177], ["O", 0.7501, 0.3474, 0.7695], ["O", 0.8431, 0.1937, 0.5184], ["Ba", 0.9581, 0.4853, 0.1509], ["O", 0.8539, 0.0845, 0.6736], ["B", 0.7226, 0.697, 0.5646], ["O", 0.7843, 0.1688, 0.8285], ["O", 0.6659, 0.28, 0.9287], ["B", 0.4257, 0.4983, 0.8839], ["O", 0.1025, 0.9584, 0.1892], ["O", 0.9266, 0.5438, 0.5195], ["O", 0.6431, 0.8415, 0.2703], ["Ba", 0.5934, 0.3355, 0.6097], ["B", 0.025, 0.4551, 0.9132], ["B", 0.9158, 0.7108, 0.9704], ["B", 0.7695, 0.0953, 0.7449], ["O", 0.7315, 0.4314, 0.1292], ["O", 0.9208, 0.4816, 0.9334], ["O", 0.4691, 0.0669, 0.6053], ["Ba", 0.6372, 0.9134, 0.5812], ["O", 0.2459, 0.0446, 0.8184], ["B", 0.5791, 0.921, 0.304], ["Ba", 0.2478, 0.3304, 0.8838], ["O", 0.8657, 0.6978, 0.0558], ["O", 0.184, 0.6941, 0.0926], ["Ba", 0.5757, 0.5945, 0.3816], ["Ba", 0.9104, 0.3634, 0.4257], ["O", 0.768, 0.6407, 0.4782], ["O", 0.3581, 0.2926, 0.241], ["Ba", 0.5192, 0.3131, 0.0981], ["Ba", 0.7529, 0.1015, 0.3239], ["B", 0.1509, 0.6833, 0.1985], ["B", 0.707, 0.5415, 0.167], ["O", 0.3901, 0.5995, 0.2134], ["O", 0.6797, 0.0405, 0.7375], ["O", 0.3004, 0.2308, 0.0725], ["O", 0.2909, 0.4704, 0.4807], ["O", 0.9366, 0.7159, 0.4377], ["Ba", 0.2721, 0.9089, 0.3215], ["O", 0.4924, 0.9529, 0.2353], ["B", 0.2543, 0.7795, 0.0614], ["Ba", 0.9629, 0.8644, 0.5832], ["O", 0.0831, 0.4231, 0.3112], ["O", 0.4653, 0.0122, 0.0578], ["Ba", 0.9666, 0.2611, 0.7218], ["O", 0.0518, 0.6623, 0.2269], ["O", 0.4749, 0.4868, 0.5326], ["O", 0.2306, 0.6864, 0.2786], ["Ba", 0.2962, 0.9374, 0.6558], ["Ba", 0.6023, 0.0778, 0.9268], ["O", 0.3326, 0.5185, 0.8276], ["O", 0.2654, 0.8001, 0.9575], ["B", 0.5328, 0.8417, 0.8291], ["O", 0.3042, 0.8369, 0.1375], ["Ba", 0.2574, 0.458, 0.1512], ["O", 0.7898, 0.7456, 0.6344], ["O", 0.6217, 0.2336, 0.4222], ["O", 0.1269, 0.0671, 0.6721], ["O", 0.4182, 0.4388, 0.9762], ["O", 0.092, 0.2193, 0.561], ["B", 0.3472, 0.6753, 0.2761], ["B", 0.8811, 0.6333, 0.4783], ["Ba", 0.2104, 0.2922, 0.4068], ["B", 0.0063, 0.9699, 0.2122], ["O", 0.578, 0.1137, 0.1734], ["B", 0.4741, 0.1261, 0.6865], ["O", 0.2606, 0.732, 0.6822], ["Ba", 0.4447, 0.146, 0.3881], ["O", 0.6341, 0.5939, 0.1115], ["O", 0.4888, 0.8426, 0.7389], ["O", 0.6149, 0.7048, 0.5636], ["Ba", 0.4385, 0.6282, 0.6745], ["B", 0.7428, 0.3611, 0.216], ["O", 0.1016, 0.4499, 0.9943], ["B", 0.6544, 0.3283, 0.3841], ["O", 0.521, 0.5333, 0.8421], ["O", 0.1156, 0.1819, 0.8265]]}, "structure_after_r2scan": {"lattice_angstrom": [[12.804, 0.66, -0.247], [0.66, 12.284, 0.205], [-0.247, 0.205, 11.929]], "sites_fractional": [["O", 0.0812, 0.7032, 0.6593], ["O", 0.6404, 0.9506, 0.3758], ["O", 0.1388, 0.8375, 0.5341], ["Ba", 0.481, 0.7529, 0.1044], ["O", 0.3042, 0.1416, 0.209], ["O", 0.1885, 0.0845, 0.5032], ["Ba", 0.7049, 0.533, 0.9133], ["Ba", 0.257, 0.0332, 0.0351], ["B", 0.3884, 0.4006, 0.5056], ["O", 0.4278, 0.2414, 0.7091], ["B", 0.1791, 0.12, 0.7961], ["O", 0.363, 0.731, 0.4132], ["O", 0.0898, 0.4548, 0.7992], ["Ba", 0.1959, 0.6538, 0.8698], ["Ba", 0.9335, 0.6019, 0.7296], ["O", 0.4039, 0.2802, 0.5113], ["B", 0.8416, 0.1161, 0.5725], ["Ba", 0.1062, 0.5717, 0.4501], ["O", 0.6798, 0.3116, 0.2482], ["O", 0.9802, 0.7332, 0.9004], ["B", 0.5187, 0.0037, 0.1365], ["B", 0.1315, 0.1415, 0.5808], ["B", 0.3476, 0.2243, 0.1508], ["Ba", 0.834, 0.7466, 0.2483], ["O", 0.8636, 0.2789, 0.2209], ["O", 0.8633, 0.065, 0.4764], ["B", 0.1595, 0.7657, 0.6251], ["O", 0.6957, 0.3957, 0.426], ["O", 0.7774, 0.5524, 0.2527], ["O", 0.9056, 0.9436, 0.1963], ["B", 0.7329, 0.2547, 0.8672], ["O", 0.5824, 0.738, 0.8966], ["O", 0.753, 0.3494, 0.8135], ["O", 0.8302, 0.2239, 0.5918], ["Ba", 0.967, 0.4673, 0.1449], ["O", 0.8289, 0.0448, 0.6718], ["B", 0.7069, 0.706, 0.5919], ["O", 0.8036, 0.1588, 0.8338], ["O", 0.6575, 0.2405, 0.9386], ["B", 0.4194, 0.5074, 0.8824], ["O", 0.0886, 0.9982, 0.1885], ["O", 0.9244, 0.5133, 0.5303], ["O", 0.6303, 0.7815, 0.2797], ["Ba", 0.6273, 0.319, 0.6225], ["B", 0.0513, 0.4602, 0.9064], ["B", 0.9162, 0.708, 0.9711], ["B", 0.7618, 0.1033, 0.7473], ["O", 0.7553, 0.4211, 0.1138], ["O", 0.9431, 0.469, 0.914], ["O", 0.4431, 0.0948, 0.5755], ["Ba", 0.6298, 0.9472, 0.5941], ["O", 0.2819, 0.081, 0.8182], ["B", 0.5956, 0.8859, 0.3013], ["Ba", 0.2723, 0.3352, 0.846], ["O", 0.8472, 0.6782, 0.0348], ["O", 0.1737, 0.7143, 0.1075], ["Ba", 0.587, 0.5913, 0.3798], ["Ba", 0.9176, 0.331, 0.4315], ["O", 0.7571, 0.6126, 0.5392], ["O", 0.385, 0.3053, 0.2161], ["Ba", 0.5352, 0.3542, 0.0713], ["Ba", 0.7567, 0.0909, 0.2739], ["B", 0.1392, 0.6922, 0.2147], ["B", 0.7132, 0.5207, 0.1716], ["O", 0.3908, 0.6196, 0.2513], ["O", 0.6578, 0.1067, 0.7267], ["O", 0.3565, 0.2281, 0.0358], ["O", 0.2903, 0.4463, 0.4778], ["O", 0.8972, 0.6958, 0.4522], ["Ba", 0.2274, 0.914, 0.3608], ["O", 0.5053, 0.9335, 0.2353], ["B", 0.249, 0.7906, 0.0864], ["Ba", 0.9368, 0.8711, 0.5693], ["O", 0.0802, 0.4133, 0.3182], ["O", 0.4741, 0.9711, 0.0404], ["Ba", 0.959, 0.2781, 0.7606], ["O", 0.0429, 0.6667, 0.2326], ["O", 0.4745, 0.4547, 0.5226], ["O", 0.2146, 0.6843, 0.3052], ["Ba", 0.3077, 0.9576, 0.6566], ["Ba", 0.5123, 0.1102, 0.8807], ["O", 0.3518, 0.5288, 0.7897], ["O", 0.2828, 0.7992, 0.9813], ["B", 0.546, 0.8177, 0.834], ["O", 0.2848, 0.8489, 0.1707], ["Ba", 0.2679, 0.4834, 0.16], ["O", 0.7701, 0.7706, 0.6484], ["O", 0.6389, 0.2163, 0.4142], ["O", 0.1314, 0.0901, 0.6917], ["O", 0.3728, 0.4951, 0.9854], ["O", 0.0799, 0.2423, 0.5625], ["B", 0.3307, 0.6791, 0.3225], ["B", 0.8608, 0.6067, 0.5005], ["Ba", 0.2155, 0.2694, 0.3857], ["B", 0.9972, 0.9712, 0.1892], ["O", 0.5726, 0.0911, 0.1523], ["B", 0.4235, 0.2022, 0.6053], ["O", 0.2544, 0.7581, 0.6844], ["Ba", 0.4754, 0.1303, 0.3531], ["O", 0.6179, 0.5635, 0.1328], ["O", 0.5082, 0.8985, 0.7715], ["O", 0.6007, 0.7211, 0.5816], ["Ba", 0.4179, 0.6334, 0.6227], ["B", 0.7719, 0.3347, 0.195], ["O", 0.1202, 0.4628, 0.9978], ["B", 0.6694, 0.3097, 0.3707], ["O", 0.5256, 0.4878, 0.875], ["O", 0.1244, 0.1833, 0.8675]]}, "run_times": ["r²SCAN and HSE06 on the channel's crystal in our DFT code (4 atoms): 11 s on 16 vCPUs (Intel Xeon).", "melt, quench and vibrations of the glass with PET-MAD, 6 runs (108 atoms): 2,261 to 2,433 s each on 4 vCPUs (AMD EPYC).", "r²SCAN relaxation of the glass in our DFT code, 6 runs (108 atoms): 517 to 604 s each on 16 vCPUs (AMD EPYC).", "levels of the glass in our DFT code, once with HSE06 and twice with dielectric-dependent PBE0, 6 runs (108 atoms): 249 to 600 s each on 16 vCPUs (AMD EPYC, Intel Xeon).", "melt and quench of the insulator on the channel with PET-MAD, 10 runs (294 atoms): 1,033 to 1,606 s each on 16 vCPUs (AMD EPYC).", "r²SCAN relaxation of the stack in our DFT code, 10 runs (384 atoms): 572 to 1,933 s each on 16 vCPUs (AMD EPYC, Intel Xeon)."]}